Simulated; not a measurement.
{"formula": "FrTiVF6", "space_group": "Imma", "property": "relaxed structure and formation energy", "method": {"name": "r²SCAN+U (U = 1.4 eV on Ti and 1 eV on V)", "program": "dft", "known_error": "On oxides and halides with a U in our tests, it missed measured formation enthalpies by 0.03 eV per atom and volumes by 1% on average."}, "notes": ["DFT took every step of the relaxation. No distortion of lower symmetry was looked for, except any that an order of spins or orbitals brings, so the crystal may be unstable against one.", "The values with spin–orbit coupling rest on a further run, with no atom moved and the spins started along c. All the others leave it out.", "The hull is built from a list of measured and predicted phases of these elements, in the same method. Most of those were relaxed by a learned potential and then loosely by DFT, which in a few left the potential's cell as it was.", "The energies of the metals with a U, and of O₂, F₂ and Cl₂, each have a shift that is fitted to measured formation enthalpies.", "In our tests on fluorides of Cr and Co, the method favoured the metal's higher valence by about 0.2 eV per metal atom, which bears on the energy above the hull.", "A label such as F1 counts that element's sites, in the structure's order.", "The formation energy is relative to bcc Fr (a calculated form, as the solid has never been made), Ti's fitted energy, V's fitted energy and F₂'s fitted energy.", "Our list of phases has no other structure of this formula, so none was compared.", "Nearly all the compounds of Fr from which the hull is built are copies of like elements' compounds, so a missing competing phase is likelier than usual.", "Francium has no stable isotope, so this crystal is radioactive.", "In our tests on five chlorides and bromides, the gap in r²SCAN with a U was up to 1.5 eV too narrow. We have tested no fluoride, whose gap may be several eV too narrow.", "r²SCAN+U can choose the wrong magnetic order, or give one to a crystal that really has none."], "caution": "Some of these results are doubtful; see the notes after them.", "structure": {"cell": {"a": 7.581, "b": 7.526, "c": 10.549}, "sites": [["Fr", "4e", 0, 0.25, 0.6203], ["Ti", "4a", 0, 0, 0], ["V", "4c", 0.25, 0.25, 0.25], ["F", "4e", 0, 0.25, 0.3252], ["F", "4e", 0, 0.25, 0.9311], ["F", "16j", 0.1892, 0.0495, 0.1216]], "relaxed_in": "r²SCAN+U (U = 1.4 eV on Ti and 1 eV on V)", "before_relaxation": {"source": "a guess, made by putting other elements into another crystal's structure, with its cell estimated from like compounds, by learned potentials and a fit to DFT's volumes", "space_group": "Imma", "cell": {"a": 7.535, "b": 7.565, "c": 10.531}, "sites": [["Fr", "4e", 0, 0.25, 0.6186], ["Ti", "4a", 0, 0, 0], ["V", "4c", 0.25, 0.25, 0.25], ["F", "4e", 0, 0.25, 0.3251], ["F", "4e", 0, 0.25, 0.9285], ["F", "16j", 0.1931, 0.0495, 0.1233]]}}, "values": {"formation_energy_eV_per_atom": -3.363, "energy_above_hull_meV_per_atom": 0, "band_gap_eV": 0.64, "gap_is_direct": false, "least_direct_gap_eV": 0.69, "density_g_per_cm3": 4.81, "volume_Å3_per_atom": 16.72, "magnetic_order": "ferromagnetic", "kind_of_order_is_decided_in_this_method": true, "net_moment_μB_per_formula_unit": 4.0, "formation_energy_with_spin_orbit_eV_per_atom": -3.363, "band_gap_with_spin_orbit_eV": 0.64, "dimensions_of_bonding": 3, "is_polar": false, "nearest_neighbours_Å": {"Ti–F": 1.96, "V–F": 2.05, "Fr–F": 3.11}, "neighbours": {"Fr": "6 F (1 at 3.11, 4 at 3.26 and 1 at 3.28 Å) [FrF₆ octahedron; 12 more F at 3.79 to 3.83 Å]", "Ti": "6 F (4 at 1.96 and 2 at 2.02 Å) [TiF₆ octahedron, angles 86 to 94°]", "V": "6 F (2 at 2.05 and 4 at 2.08 Å) [VF₆ octahedron, angles 87 to 93°]", "F1": "2 V at 2.05 Å (135° apart) and 1 Fr at 3.11 Å", "F2": "2 Ti at 2.02 Å (138° apart) and 1 Fr at 3.28 Å", "F3": "1 Ti at 1.96 Å, 1 V at 2.08 Å (Ti–F–V 137°) and 1 Fr at 3.26 Å"}, "shortest_distances_of_other_pairs_Å": {"Ti–V": 3.75, "Ti–Ti": 3.76, "V–V": 3.79}, "lowest_mixture_of_other_formulas": [{"formula": "FrTiF4", "space_group": "P4/nmm", "share_of_atoms": 0.667, "formation_energy_eV_per_atom": -3.524, "structure_is_by_analogy": true}, {"formula": "VF2", "space_group": "P4_2/mnm", "share_of_atoms": 0.333, "formation_energy_eV_per_atom": -2.998, "structure_is_from": "the Materials Project"}], "energy_above_that_mixture_meV_per_atom": -14}, "notes_on_the_results": {"notes": ["Through its 6 F, Ti shares corners with 2 Ti (Ti–F–Ti 138°) and 4 V. Through its 6 F, V shares corners with 4 Ti and 2 V (V–F–V 135°). That count leaves out Fr.", "The relaxed crystal is itself among the listed phases, one built by analogy with a form of CsTiVF₆.", "Occupations of the d shells' natural orbitals, out of 1 for each spin, with U = 1.4 eV on Ti and 1 eV on V: Ti, majority 0.99, 0.20, 0.17, 0.12, 0.10 and minority 0.17, 0.16, 0.09, 0.08, 0.06; V, majority 0.99 × 2, 0.98, 0.12, 0.11 and minority 0.10, 0.09, 0.04, 0.03 × 2.", "The electrons with a U may settle in several states, and this is the lowest that a search found in this cell.", "The band gap is indirect, from the zone-boundary point k = (0, 0, 1) to Γ. Both edges of the gap belong to the majority spin. The least direct gap within one spin lies at the zone-boundary point k = (0, 0, 1). Here k is in the reciprocal axes of the conventional cell."]}, "run_times": {"relaxation_and_ground_state": ["r²SCAN+U single point, 8 runs (18 atoms): from 32 s (16 k-points, spin-polarised, light settings) to 71 s (4×4×4 k-mesh, spin-polarised, light settings) on 4 vCPUs (Intel Xeon), summing to 7.3 min.", "r²SCAN+U single point, 15 runs (spin-polarised): from 25 s (18 atoms, 4×4×4 k-mesh, light settings) to 30 min (72 atoms, 48 k-points) on 16 vCPUs, summing to 48 min.", "r²SCAN+U search for the lowest filling of the orbitals, 2 runs (18 atoms, 2×2×2 k-mesh, spin-polarised, light settings): 25 s to 3.4 min each on 4 vCPUs (Intel Xeon).", "r²SCAN+U relaxation (18 atoms, 4×4×4 k-mesh, spin-polarised, 5 steps): 1.7 min on 16 vCPUs (Intel Xeon).", "r²SCAN+U single point with band energies, 3 runs (18 atoms, spin-polarised): from 24 s (48 k-points, bands at 13 k-points) to 54 s (192 k-points, bands at 92 k-points) on 16 vCPUs, summing to 1.8 min.", "r²SCAN+U+SOC single point with band energies (18 atoms, 48 k-points, bands at 13 k-points): 3.7 min on 16 vCPUs (Intel Xeon).", "Together these used 15 vCPU-hours."]}}